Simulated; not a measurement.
{"formula": "Ni2Pd3Cu4", "space_group": "C2/m", "property": "Bader charges", "method": {"name": "r²SCAN, with Bader's analysis of the density", "program": "our DFT code", "known_error": "In our tests on over 100 crystals, our DFT code's and VASP's mean charges of an element differed by 0.01 e in the median, and by about 0.3 e at most, in perchlorates, where our DFT code's match a calculation with all the electrons."}, "notes": ["Sites are numbered by element in the order of the structure's list, and are given only where an element's atoms differ by 0.05 e or more.", "A Bader charge is not an oxidation state: in a salt it's usually smaller, and in an alloy it also counts how the atoms share the space.", "Our own script averages the atoms' charges, and gives any maximum of the density on a bond between two like atoms of a non-metal or metalloid to those atoms.", "Electrons between the atoms, as in an electride, count as an atom's unless the density has a maximum there.", "The remaining notes are on the crystal's structure and ground state.", "r²SCAN can give a metal moments that are too large, or that the real one lacks, and can choose the wrong order."], "values": {"mean_charges_e": {"Ni": 0.17, "Pd": -0.33, "Cu": 0.16}, "charges_of_unlike_sites_e": {"Pd1": -0.4, "Pd2": -0.29}, "mean_basin_volumes_Å3": {"Ni": 11.2, "Pd": 15.3, "Cu": 11.1}}, "structure": {"cell": {"a": 8.3, "b": 3.679, "c": 7.831, "beta": 109.27}, "sites": [["Ni", "4i", 0.3336, 0, 0.7799], ["Pd", "2a", 0, 0, 0], ["Pd", "4i", 0.331, 0, 0.4358], ["Cu", "4i", 0.004, 0, 0.6735], ["Cu", "4i", 0.3324, 0, 0.1067]], "relaxed_in": "r²SCAN", "starting_structure": "a calculated one from the Alexandria database"}, "ground_state": {"method": "r²SCAN", "program": "our DFT code", "energy_above_hull_meV_per_atom": 80, "magnetic_order": "antiferromagnetic"}, "run_times": {"this_property": ["Our DFT code, r²SCAN single point with Bader charges (18 atoms, 432 k-points, spin-polarised): 4.7 min on 16 vCPUs (Intel Xeon)."]}}